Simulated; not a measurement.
{"formula": "CuAlGeS4", "space_group": "I-4", "property": "point defect", "of": {"defect": "Ge vacancy"}, "method": {"name": "HSE06 supercell at one k-point, with the atoms held where r²SCAN left them after a search in PBEsol, and corrected for its size", "program": "VASP 6.6.1, with our DFT code for the band gap and the permittivities, and pydefect 0.10.1 for the correction"}, "notes": ["Charges from +2 to −4 were calculated, in a supercell of 56 atoms whose images lie 10.7 Å apart. There, at one mean-value k-point, away from Γ, VASP relaxed 38 defect structures with PBEsol, and then, with r²SCAN, the best at each charge that the defect held. A relaxation stops, often at its first step in the second functional, once it is predicted to gain under 4 meV more in the first or 8 meV in the second, and that gain is counted. One that runs out of steps may have up to 50 meV left. The size correction (after Kumagai and Oba) uses a static permittivity of 7.8 to 9.2 by axis.", "The remaining notes are on the crystal's structure and ground state.", "r²SCAN puts Cu's and Ag's filled d levels too high, so such a compound's gap is typically 0.6 to 1.1 eV too narrow, and can close."], "caution": "Some of these results are doubtful; see the notes after them.", "structure": {"cell": {"a": 5.338, "c": 10.031}, "sites": [["Cu", "2a", 0, 0, 0], ["Al", "2b", 0, 0, 0.5], ["Ge", "2c", 0, 0.5, 0.25], ["S", "8g", 0.2452, 0.2498, 0.3719]], "relaxed_in": "r²SCAN", "starting_structure": "a calculated one, made by putting other elements into a structure from the Materials Project or the Crystallography Open Database and relaxing it with the learned potential PET-OMat"}, "values": {"host_band_gap_eV": 2.97, "stable_charges": null, "transition_levels": [{"charges": "+2/+1", "above_valence_band_eV": 0.02, "below_conduction_band_eV": 2.95}, {"charges": "+1/0", "above_valence_band_eV": 0.14, "below_conduction_band_eV": 2.83}, {"charges": "0/-2", "above_valence_band_eV": null, "below_conduction_band_eV": null}]}, "ground_state": {"method": "r²SCAN", "program": "our DFT code", "energy_above_hull_meV_per_atom": 0, "magnetic_order": "none"}, "notes_on_the_results": {"notes": ["VASP then ran HSE06 on eight of the defect's structures and on the perfect cell, with the atoms held. Those are the states that were stable in r²SCAN or might become so, and the hybrid hasn't tested any other charge. The valence-band top is the perfect cell's highest level, moved by r²SCAN's step from its k-point to the true top, and the gap of 3.0 eV is HSE06's by our DFT code.", "A hybrid can put a charge's structures and spins in another order than r²SCAN does, and tends to favour bonds between anions. So any other one that r²SCAN had relaxed was to be repeated too, if by r²SCAN's differences of energy it would come within 0.2 eV of being stable in HSE06, or within 0.8 eV where it has more such bonds than r²SCAN's choice. That added one run, at a charge of −1, but that changes none of the stable states.", "The level (+2/+1) lies 0.02 eV above the valence-band top and 2.95 eV below the conduction-band bottom. (+1/0) lies 0.14 eV above the valence-band top and 2.83 eV below the conduction-band bottom.", "At a charge of −2, its 4 nearest S (at first 2.23 Å away) move by up to 0.1 Å outwards and 0.5 Å inwards, and two S have formed a bond of 2.14 Å. At a charge of 0, its 4 nearest S (at first 2.23 Å away) move about 0.45 Å inwards, and 4 atoms have between them formed 2 S–S bonds of 2.13 Å. At a charge of +1, with one unpaired electron and 63% of the atoms' spin on three Cu and three S, its 4 nearest S (at first 2.23 Å away) move about 0.4 Å inwards, and 4 atoms have between them formed 2 S–S bonds of 2.11 Å. At a charge of +2, one S atom nearby moves 2.2 Å, into the empty site, and then has 3 S at 2.09 to 2.17 Å.", "At a charge of −2 or above, the vacancy's holes can bond the anions around it in many ways. So further starting structures brought those anions together, or moved one towards the empty site. The most promising new structures, if any, were also relaxed in r²SCAN, and count where it finds them clearly lower. A still lower one isn't ruled out. That near the valence-band top, and at so high a charge, (+2/+1) may not lie in the gap at all, given the error of the correction for the cell's size.", "At a charge of +2 it has in effect become S on Ge's site beside a vacancy of S. No barrier to that change was calculated, so a plain vacancy may persist, with other levels. Only the nearest neighbours are listed, so longer bonds may be left out.", "The closed shell at a charge of −4 didn't come out stable, but may be, since in r²SCAN the size correction and the valence-band top's move to HSE06's come to over two thirds of its level's height.", "The study in r²SCAN has these doubts, which the hybrid hasn't tested. With the Fermi level at the conduction-band bottom, Al on Ge's site and a distant vacancy of Al together may cost less, so there this vacancy may turn into such a pair.", "The charge +1 is stable by only 0.06 eV, which is within this method's error, so it may not be stable at all. HSE06 often makes so wide a gap too narrow, by a few tenths of an eV or, in the widest, by over 2 eV, so levels may lie further from one edge or both than is given, and one just inside the true gap may be missed.", "Separate calculations, on this crystal or similar ones, suggest that, at a charge of −2, −3 or −4, the vacancy may have a lower structure than this search found, in which an atom of another element has left its own site for the empty one. So the values that this is estimated to change most aren't given, and others may be off by some tenths of an eV. The other values and notes are for the structures that were found, which may persist behind a barrier that wasn't calculated."], "on_the_method": {"known_error": "This sort of defect wasn't checked systematically, but donors' levels deeper than 0.1 eV were 0.3 eV from measured ones on average, and anion vacancies' 0.5 eV."}}, "run_times": {"this_property": ["Our DFT code, r²SCAN single point (7 atoms, 75 k-points): 5 s on 4 vCPUs (AMD EPYC).", "Our DFT code, HSE06 single point with band energies (7 atoms, 75 k-points, bands at 5 k-points): 46 s on 16 vCPUs (AMD EPYC).", "Our DFT code, r²SCAN single point with band energies (7 atoms, 128 k-points, bands at 4 k-points): 8 s on 4 vCPUs (Intel Xeon).", "Our DFT code, r²SCAN DFPT Γ-point phonons, permittivity and Born charges with their ground state (7 atoms, 5×5×5 k-mesh, further k-points of its own for the field's response): 20 s on 16 vCPUs (AMD EPYC).", "pydefect, finite-size charge corrections, 51 runs: 1 to 3 s each on 4 vCPUs, summing to 1.9 min.", "Its runs, timed or not, include those on the perfect crystal, and the semilocal search for the defect's structures."]}}